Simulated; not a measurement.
{"formula": "La4PNS2", "space_group": "P2/m", "property": "band gap", "method": {"name": "HSE06, without phonons or spin–orbit coupling", "program": "dft", "known_error": "In our tests HSE06 closed several narrow gaps, of up to 0.3 eV, and an optical one of 0.75 eV. A zero can also be false where the real crystal has a lower symmetry."}, "notes": ["The calculation keeps the crystal's symmetry, so it could miss a gap that needs orbitals or charges to order, or atoms to pair."], "values": {"band_gap_eV": 0.0}, "structure": {"cell": {"a": 7.069, "b": 4.069, "c": 7.181, "beta": 109.1}, "sites": [["La", "2m", 0.2762, 0, 0.7793], ["La", "2n", 0.2621, 0.5, 0.2325], ["P", "1a", 0, 0, 0], ["N", "1e", 0.5, 0.5, 0], ["S", "1f", 0, 0.5, 0.5], ["S", "1g", 0.5, 0, 0.5]], "relaxed_in": "r²SCAN", "starting_structure": "a calculated one from the Alexandria database"}, "ground_state": {"method": "r²SCAN", "program": "dft", "energy_above_hull_meV_per_atom": 66, "band_gap_eV": 0.0, "magnetic_order": "none"}, "run_times": {"this_property": ["HSE06 single point with band energies (8 atoms, 80 k-points, bands at 8 k-points): 30 s on 16 vCPUs (AMD EPYC)."]}}